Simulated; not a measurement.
{"formula": "Ni3Sb4O6F6", "space_group": "I-43m", "property": "dielectric response", "method": {"name": "r²SCAN+U (U = 2.4 eV on Ni) finite displacements for the vibrations and the Born charges, by forces and Berry phases, and HSE06 perturbation theory for the electronic permittivity, at 0 K, in its magnetic order", "program": "dft", "known_error": "In our tests of this method on magnetic insulators in which HSE06 gave a value, most of them with a U, the electronic permittivity was typically 5% from the measured one (12 crystals, whose mean errors reached 10%), and the static one typically 7% (15, many measured at room temperature, whose mean errors reached 21%)."}, "notes": ["The indices and the reflectance, at normal incidence, hold well below the gap and above the vibrations, and the polarisability is by Clausius and Mossotti's relation.", "Tensors have x along a and y in the plane of a and b, and a Born tensor is that of the atom at its site's listed position, with a row for each direction of the field.", "The listed frequencies are harmonic, at Γ and transverse, with each degenerate set given once, and a negative one is imaginary. Stability away from Γ wasn't calculated.", "The static permittivity is for a cell that keeps its shape, so it leaves out any part from a piezoelectric strain.", "The values leave out spin–orbit coupling.", "The remaining notes are on the crystal's structure and ground state.", "In our tests on oxides of divalent Mn or Ni, the gap in r²SCAN with a U was mostly too narrow, by up to 1.8 eV.", "r²SCAN+U can choose the wrong magnetic order, or give one to a crystal that really has none."], "caution": "Some of these results are doubtful; see the notes after them.", "values": {"static_permittivity": 10.5, "electronic_permittivity": 3.46, "ionic_permittivity": 7.05, "refractive_index": 1.86, "principal_refractive_indices": [1.859, 1.859, 1.859], "birefringence": 0.0, "reflectance_below_the_gap": 0.09, "electronic_polarisability_Å3_per_formula_unit": 28.6, "static_permittivity_tensor": [[10.5, 0, 0], [0, 10.5, 0], [0, 0, 10.5]], "electronic_permittivity_tensor": [[3.46, 0, 0], [0, 3.46, 0], [0, 0, 3.46]], "born_charges_e": [{"site": "Ni", "mean": 2.27, "tensor": [[2.63, 0, 0], [0, 2.09, 0], [0, 0, 2.09]]}, {"site": "Sb", "mean": 3.3, "tensor": [[3.3, -0.19, -0.19], [-0.19, 3.3, -0.19], [-0.19, -0.19, 3.3]]}, {"site": "O", "mean": -1.92, "tensor": [[-1.75, 0, 0], [0, -2.0, -1.13], [0, -1.13, -2.0]]}, {"site": "F", "mean": -1.42, "tensor": [[-1.8, 0, 0], [0, -1.23, 0.13], [0, -0.13, -1.23]]}], "infrared_active_frequencies_cm-1": [110, 166, 176, 184, 275, 301, 418, 500, 721], "permittivity_that_each_adds": [3.76, 0.24, 0.74, 0.01, 0.73, 0.34, 0.41, 0.39, 0.42], "other_optical_frequencies_cm-1": [-10, 109, 157, 185, 204, 251, 280, 357, 387, 524, 572, 590], "highest_polar_longitudinal_frequency_cm-1": 775}, "structure": {"cell": {"a": 8.103}, "sites": [["Ni", "6b", 0, 0.5, 0.5], ["Sb", "8c", 0.1622, 0.1622, 0.1622], ["O", "12e", 0.251, 0, 0], ["F", "12d", 0.25, 0.5, 0]], "relaxed_in": "r²SCAN+U (U = 2.4 eV on Ni)", "starting_structure": "a measured one from the Crystallography Open Database"}, "ground_state": {"method": "r²SCAN+U", "program": "dft", "energy_above_hull_meV_per_atom": 0, "magnetic_order": "antiferromagnetic"}, "notes_on_the_results": {"notes": ["Perturbation theory here doesn't take r²SCAN with spin, so the electronic permittivity is HSE06's, on the same structure. The field's k-mesh was a little too coarse. So HSE06's response is corrected by half of the change that PBEsol+U shows from that mesh to a converged one, since HSE06's electronic permittivity changed by about that share in our tests. Uncorrected, the mean electronic permittivity is 3.40.", "Of the 7.05 that the ions add to the mean permittivity, 3.76 comes from the vibration at 110 cm⁻¹ (kinetic energy 39% F, 36% Sb and 23% Ni), 0.74 from that at 176 cm⁻¹ (48% F and 46% Ni) and 0.73 from that at 275 cm⁻¹ (53% Ni and 27% O).", "The lowest optical vibration's kinetic energy is 53% F, 33% Sb and 14% O, and the highest one's 94% O.", "The lowest frequency is too near zero to tell whether the crystal would distort, since for such a vibration a real one under 25 cm⁻¹ can't be told from an imaginary one.", "For comparison, the crystal was relaxed again and calculated wholly in PBEsol, with a U of 6.2 eV on Ni. Its volume there is 0.5% smaller. That gives a mean electronic permittivity of 3.91 and no firm static one, with the lowest vibration at 63i cm⁻¹. That relaxation, and any run in PBEsol with phonons or Berry phases, count in this record's times, but not in its values."]}, "run_times": {"this_property": ["r²SCAN+U finite-difference Γ-point phonons with their ground state (38 atoms, 3×3×3 k-mesh, spin-polarised): 20 min on 16 vCPUs (AMD EPYC).", "r²SCAN+U single point with Berry-phase polarisation, 10 runs (38 atoms, 3×3×3 k-mesh, spin-polarised): 90 s to 4.2 min each on 16 vCPUs (AMD EPYC), summing to 31 min.", "HSE06 single point (38 atoms, 4 k-points, spin-polarised): 2.4 min on 16 vCPUs (AMD EPYC).", "HSE06 DFPT permittivity and Born charges with their ground state (38 atoms, 4 k-points, spin-polarised): 9.7 min on 32 vCPUs (AMD EPYC).", "PBEsol+U single point (38 atoms, 3×3×3 k-mesh, spin-polarised): 36 s on 4 vCPUs (AMD EPYC).", "PBEsol+U single point, 2 runs (38 atoms, 5×5×5 k-mesh, spin-polarised): 26 to 29 s each on 16 vCPUs (AMD EPYC).", "PBEsol+U single point with band energies, 4 runs (38 atoms, 5×5×5 k-mesh, spin-polarised): from 50 s (bands at 15 k-points) to 65 s (bands at 26 k-points) on 16 vCPUs (AMD EPYC), summing to 3.7 min.", "PBEsol+U DFPT permittivity and Born charges with their ground state, 2 runs (38 atoms, spin-polarised): 65 s (4 k-points) and 5.1 min (3×3×3 k-mesh, 4×4×4 k-mesh for the field's response in a reduced basis) on 16 vCPUs (AMD EPYC).", "PBEsol+U relaxation (38 atoms, 3×3×3 k-mesh, spin-polarised, 5 steps): 36 s on 16 vCPUs (AMD EPYC).", "PBEsol+U DFPT Γ-point phonons, permittivity and Born charges with their ground state (38 atoms, 3×3×3 k-mesh, 4×4×4 k-mesh for the field's response in a reduced basis, spin-polarised): 34 min on 16 vCPUs (AMD EPYC).", "Together these used 31 vCPU-hours."]}}